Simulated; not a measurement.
{"series": "Ba on Y's site in different crystals", "what_changes": "the host, in order of its band gap", "about": "These values are gathered from the members' own records, and the series may have further members that aren't given here. A pair of members is compared in the methods that have both. The methods disagree on it if two put it in opposite orders, each by more than any stated margin, and it's otherwise too close to tell if one is within that margin. Signs are counted likewise. A percentage is null where the mean size is within the margin. Agreement between methods doesn't show that they're right.", "quantities": [{"quantity": "the donor level, at which it stops being positive, in eV below the conduction-band bottom", "methods_and_checks": ["Each member is one guest atom in a supercell at one k-point, corrected for the cell's size, and usually by a larger cell in r²SCAN, which in narrow gaps has four. With VASP its structures were searched for in PBEsol and relaxed in r²SCAN, with rVV10 where that is named. The hybrids HSE06 and DD-RSH-CAM, in our DFT code, start mainly from those and from each other's, and r²SCAN's levels are set against HSE06's band edges, so the three aren't independent. Spin–orbit coupling is left out. Where an element has several sites, members may be on different ones. A value that isn't settled is left out, and the members' own records have further doubts. On 104 measured levels r²SCAN was 14% of the gap off on average, which passed our mark. It missed on 3d metals on a site and in Ge. On 105 measured levels HSE06 was 13% of the gap off on average, which passed our mark. It missed on 3d metals on a site, on interstitials and in Ge. On 98 measured levels DD-RSH-CAM was 16% of the gap off on average, which passed our mark. It missed on 3d metals on a site, on interstitials, in Ge, on single acceptors, on interstitial hydrogen and on 3d metals. The tests of the method as it's run here weren't blind: the calculation, and our rules for which values count, were refined after results on those cases had been seen, though nothing was fitted to them. In earlier blind tests against measurement, all three passed our mark on hydrogen and missed it on single donors, and r²SCAN passed it on 3d metals and missed it on single acceptors. A level in the gap is never negative, so the tally of signs says nothing here."], "members": [{"member": "YAl3N4 (Cm)", "note": "None is counted, though there may be one, in r²SCAN. It isn't settled in HSE06 and DD-RSH-CAM."}, {"member": "Y2O3 (Ia-3)", "note": "None is counted, though there may be one, in r²SCAN.", "HSE06": 5.14, "DD-RSH-CAM": 5.27}, {"member": "Y3Al5O12 (Ia-3d)", "note": "None is counted, though there may be one, in r²SCAN.", "HSE06": 5.65, "DD-RSH-CAM": 6.08}, {"member": "YOF (R-3m)", "note": "It is (+1/−1) in HSE06 and DD-RSH-CAM. It isn't settled in r²SCAN.", "HSE06": 5.21, "DD-RSH-CAM": 5.82}], "agreement": {"margin": 0.05, "DD-RSH-CAM against HSE06": {"on_each_member's_sign": {"agree": 3, "disagree": 0}, "on_each_pair's_order": {"agree": 3, "disagree": 0}, "mean_difference": 0.39, "mean_absolute_difference_as_percent_of_the_mean_size": 7.3, "mean_absolute_difference_in_changes_between_members_as_percent_of_their_mean_size": 94.1}}}, {"quantity": "the acceptor level, at which it turns negative, in eV above the valence-band top", "methods_and_checks": ["Each member is one guest atom in a supercell at one k-point, corrected for the cell's size, and usually by a larger cell in r²SCAN, which in narrow gaps has four. With VASP its structures were searched for in PBEsol and relaxed in r²SCAN, with rVV10 where that is named. The hybrids HSE06 and DD-RSH-CAM, in our DFT code, start mainly from those and from each other's, and r²SCAN's levels are set against HSE06's band edges, so the three aren't independent. Spin–orbit coupling is left out. Where an element has several sites, members may be on different ones. A value that isn't settled is left out, and the members' own records have further doubts. On 104 measured levels r²SCAN was 14% of the gap off on average, which passed our mark. It missed on 3d metals on a site and in Ge. On 105 measured levels HSE06 was 13% of the gap off on average, which passed our mark. It missed on 3d metals on a site, on interstitials and in Ge. On 98 measured levels DD-RSH-CAM was 16% of the gap off on average, which passed our mark. It missed on 3d metals on a site, on interstitials, in Ge, on single acceptors, on interstitial hydrogen and on 3d metals. The tests of the method as it's run here weren't blind: the calculation, and our rules for which values count, were refined after results on those cases had been seen, though nothing was fitted to them. In earlier blind tests against measurement, all three passed our mark on hydrogen and missed it on single donors, and r²SCAN passed it on 3d metals and missed it on single acceptors. A level in the gap is never negative, so the tally of signs says nothing here."], "members": [{"member": "YAl3N4 (Cm)", "r²SCAN": 1.56, "HSE06": 1.37, "DD-RSH-CAM": 1.91}, {"member": "Y2O3 (Ia-3)", "note": "It rests on a trapped carrier's orbital in r²SCAN.", "r²SCAN": 1.14, "HSE06": 0.77, "DD-RSH-CAM": 1.98}, {"member": "Y3Al5O12 (Ia-3d)", "note": "It rests on a trapped carrier's orbital in r²SCAN.", "r²SCAN": 1.59, "HSE06": 0.99, "DD-RSH-CAM": 2.34}, {"member": "YOF (R-3m)", "note": "It is (+1/−1) in HSE06 and DD-RSH-CAM. It rests on a trapped carrier's orbital in r²SCAN.", "r²SCAN": 1.51, "HSE06": 1.43, "DD-RSH-CAM": 2.71}], "agreement": {"margin": 0.05, "all methods": {"on_each_member's_sign": {"agree": 4, "disagree": 0}, "on_each_pair's_order": {"agree": 2, "disagree": 3, "too_close_to_tell": 1}}, "HSE06 against r²SCAN": {"on_each_member's_sign": {"agree": 4, "disagree": 0}, "on_each_pair's_order": {"agree": 3, "disagree": 1, "too_close_to_tell": 2}, "mean_difference": -0.31, "mean_absolute_difference_as_percent_of_the_mean_size": 21.4, "mean_absolute_difference_in_changes_between_members_as_percent_of_their_mean_size": 124.3}, "DD-RSH-CAM against r²SCAN": {"on_each_member's_sign": {"agree": 4, "disagree": 0}, "on_each_pair's_order": {"agree": 2, "disagree": 2, "too_close_to_tell": 2}, "mean_difference": 0.785, "mean_absolute_difference_as_percent_of_the_mean_size": 54.1, "mean_absolute_difference_in_changes_between_members_as_percent_of_their_mean_size": 188.6}}}, {"quantity": "formation energy from the elements at 0 K, with the Fermi level in mid-gap, in eV", "methods_and_checks": ["The guest comes from its element at 0 K, and any atom that it replaces returns to its own, so no compound limits their chemical potentials. The Fermi level is in the middle of HSE06's gap, and each method has its own lowest charge there. The elements have r²SCAN's structures and magnetic orders in each method, but for weak moments and moves worth under 0.05 eV, and any change that r²SCAN found in a larger supercell is added in each. Unless it's noted otherwise, the r²SCAN and rev-vdW-DF2 values are VASP's, shifted by our DFT code's difference from it on single points in r²SCAN. The HSE06 value comes from the same code and supercells as its levels, with no dispersion forces. The rev-vdW-DF2 value comes from single points in VASP on r²SCAN's structures and spins, at each charge within 0.5 eV of the lowest in r²SCAN. HSE06's and rev-vdW-DF2's formation energies haven't been checked against measurements."], "members": [{"member": "YAl3N4 (Cm)", "r²SCAN": 5.67, "rev-vdW-DF2": 5.24}, {"member": "Y2O3 (Ia-3)", "note": "HSE06's value rests on elemental Y, and a hybrid is poorly suited to a metal with partly filled d bands.", "r²SCAN": 4.09, "HSE06": 4.14, "rev-vdW-DF2": 3.69}, {"member": "Y3Al5O12 (Ia-3d)", "note": "HSE06's value rests on elemental Y, and a hybrid is poorly suited to a metal with partly filled d bands.", "r²SCAN": 4.75, "HSE06": 4.73, "rev-vdW-DF2": 4.43}, {"member": "YOF (R-3m)", "note": "HSE06's value rests on elemental Y, and a hybrid is poorly suited to a metal with partly filled d bands.", "r²SCAN": 3.56, "HSE06": 3.63, "rev-vdW-DF2": 3.22}], "agreement": {"margin": 0.1, "all methods": {"on_each_member's_sign": {"agree": 4, "disagree": 0}, "on_each_pair's_order": {"agree": 6, "disagree": 0}}, "rev-vdW-DF2 against r²SCAN": {"on_each_member's_sign": {"agree": 4, "disagree": 0}, "on_each_pair's_order": {"agree": 6, "disagree": 0}, "mean_difference": -0.372, "mean_absolute_difference_as_percent_of_the_mean_size": 8.2, "mean_absolute_difference_in_changes_between_members_as_percent_of_their_mean_size": 5.6}, "HSE06 against r²SCAN": {"on_each_member's_sign": {"agree": 3, "disagree": 0}, "on_each_pair's_order": {"agree": 3, "disagree": 0}, "mean_difference": 0.0333, "mean_absolute_difference_as_percent_of_the_mean_size": 1.1, "mean_absolute_difference_in_changes_between_members_as_percent_of_their_mean_size": 7.6}}}]}